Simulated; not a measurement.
{"formula": "TaAuZn2", "space_group": "P4/mmm", "property": "relaxed structure and formation energy", "method": {"name": "r²SCAN", "program": "dft", "known_error": "On alloys and other crystals with few anions or none in our tests, it missed measured formation enthalpies by 0.05 eV per atom and volumes by 1.5% on average. Its competing phases and elements may have used any of our builds. Put on one zero, their energies agreed within 0.13 meV per atom in nine of ten, but about one magnetic run in fifty ended in another state."}, "notes": ["A learned potential took the relaxation's first steps, and DFT finished it. No distortion of lower symmetry was looked for, except any that an order of spins or orbitals brings, so the crystal may be unstable against one.", "The values with spin–orbit coupling rest on a further run, with no atom moved. All the others leave it out.", "The hull is built from a list of measured and predicted phases of these elements, in the same method. Most of those were relaxed by a learned potential and then loosely by DFT, which in a few left the potential's cell as it was.", "In our tests the cohesive energies of 22 transition metals missed by 0.4 eV per atom on average, and a compound carries its elements' errors in proportion.", "The states at the Fermi level are averaged over about 0.1 eV.", "The formation energy is relative to bcc Ta, fcc Au and hcp Zn.", "Our list of phases has no other structure of this formula, so none was compared."], "values": {"formation_energy_eV_per_atom": -0.117, "energy_above_hull_meV_per_atom": 74, "cohesive_energy_eV_per_atom": 3.7, "band_gap_eV": 0.0, "states_at_fermi_level_per_eV_per_atom": 0.28, "unenhanced_sommerfeld_coefficient_mJ_per_K2_per_mol_of_atoms": 0.66, "density_g_per_cm3": 13.46, "volume_Å3_per_atom": 15.69, "magnetic_order": "none", "formation_energy_with_spin_orbit_eV_per_atom": -0.121, "band_gap_with_spin_orbit_eV": 0.0, "states_at_fermi_level_with_spin_orbit_per_eV_per_atom": 0.28, "dimensions_of_bonding": 3, "is_polar": false, "nearest_neighbours_Å": {"Au–Zn": 2.75, "Ta–Zn": 2.82}, "neighbours": {"Ta": "8 Zn at 2.82 Å and 4 Ta at 2.87 Å [cuboctahedron]", "Au": "8 Zn at 2.75 Å and 4 Au at 2.87 Å [cuboctahedron]", "Zn": "4 Au at 2.75 Å, 4 Ta at 2.82 Å and 4 Zn at 2.87 Å [cuboctahedron]"}, "shortest_distances_of_other_pairs_Å": {"Ta–Au": 3.8}, "lowest_mixture_of_other_formulas": [{"formula": "Ta6Zn7", "space_group": "R-3m", "share_of_atoms": 0.492, "formation_energy_eV_per_atom": -0.154, "structure_is_from": "the Materials Project"}, {"formula": "AuZn", "space_group": "P2_13", "share_of_atoms": 0.47, "formation_energy_eV_per_atom": -0.232, "structure_is_by_analogy": true}, {"formula": "Ta3Au2", "space_group": "I4/mmm", "share_of_atoms": 0.038, "formation_energy_eV_per_atom": -0.172, "structure_is_by_analogy": true}], "energy_above_that_mixture_meV_per_atom": 74}, "structure": {"cell": {"a": 2.875, "c": 7.595}, "sites": [["Ta", "1a", 0, 0, 0], ["Au", "1b", 0, 0, 0.5], ["Zn", "2h", 0.5, 0.5, 0.2567]], "relaxed_in": "r²SCAN", "before_relaxation": {"source": "a calculated one from the Alexandria database", "space_group": "P4/mmm", "cell": {"a": 2.897, "c": 7.724}, "sites": [["Ta", "1a", 0, 0, 0], ["Au", "1b", 0, 0, 0.5], ["Zn", "2h", 0.5, 0.5, 0.2546]]}}, "notes_on_the_results": {"notes": ["The AuZn in the mixture lies 10 meV per atom below a measured form, which is in space group Pm-3m (COD 1510322).", "No lower state came from starting with parallel or opposed spins."]}, "run_times": {"relaxation_and_ground_state": ["The learned potential PET-MAD, first guess at the structure, which DFT may not use (4 atoms): 10 s on 4 vCPUs (AMD EPYC).", "r²SCAN single point, 10 runs: from 5 s (4 atoms, 576 k-points, light settings) to 17 s (8 atoms, 288 k-points, spin-polarised, light settings) on 4 vCPUs (AMD EPYC), summing to 94 s.", "r²SCAN relaxation (4 atoms, 588 k-points, 5 steps): 10 s on 4 vCPUs (AMD EPYC).", "r²SCAN relaxation (4 atoms, 3,072 k-points, 5 steps): 10 s on 16 vCPUs (AMD EPYC).", "r²SCAN single point with band energies (4 atoms, 726 k-points, bands at 288 k-points): 9 s on 4 vCPUs (AMD EPYC).", "r²SCAN single point with density of states (4 atoms, 2,250 k-points): 14 s on 4 vCPUs (AMD EPYC).", "r²SCAN+SOC single point with density of states (4 atoms, 2,250 k-points): 16 s on 16 vCPUs (AMD EPYC).", "Together these used 16 vCPU-minutes."]}}